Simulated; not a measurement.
{"material": "amorphous Si₇₉B₂₁ oxynitride with 29% N", "nominal_atomic_percent": {"B": 7.91, "N": 18.08, "O": 44.26, "Si": 29.75}, "how_its_cells_were_made": "The learned potential PET-MAD-S 1.6 cooled 6 melts of about 100 atoms (starting temperature 3800 to 4500 K) at 110 to 120 K/ps, with its pressure corrected to DFT's, to 45% of their starting temperature, and then to 300 K in a few ps. VASP, in r²SCAN+rVV10 without spin, then relaxed each glass's atoms and volume at 0 K. Springs kept the hot anions from pairing. So fast a quench leaves more disorder than a real glass has, and the composition may really crystallise or unmix.", "caution": "Some of these results are doubtful; see the notes after them.", "cell": "Number 3 of 6. One cell's values scatter about the glass's.", "atoms_in_the_cell": {"B": 8, "N": 18, "O": 45, "Si": 30}, "structure": {"method": "A learned potential's quench, last relaxed in r²SCAN+rVV10 by our DFT code.", "cubic_cell_side_angstrom": 10.937, "positions_angstrom": {"B": [[7.3, 4.33, 7.1], [3.56, 4.55, 1.03], [7.7, 10.32, 0.38], [0.94, 5.98, 10.56], [9.91, 10.42, 9.79], [8.11, 8.57, 9.65], [8.12, 3.52, 9.46], [2.27, 2.83, 1.9]], "N": [[2.17, 10.42, 3.06], [3.96, 5.73, 1.37], [2.97, 3.34, 0.72], [7.44, 7.31, 9.26], [4.92, 0.24, 2.78], [9.45, 9.0, 9.39], [1.46, 6.21, 6.0], [9.32, 3.25, 1.75], [10.62, 0.84, 2.5], [9.78, 6.58, 7.86], [7.17, 9.2, 10.58], [3.37, 7.91, 7.06], [0.87, 1.0, 5.09], [9.21, 1.58, 6.2], [8.98, 10.88, 0.02], [7.03, 3.51, 6.1], [0.39, 10.61, 10.7], [7.83, 4.47, 8.44]], "O": [[7.18, 5.85, 6.81], [4.43, 3.13, 9.53], [9.91, 9.89, 6.47], [6.69, 6.73, 4.39], [3.03, 4.61, 7.16], [2.23, 7.96, 1.07], [6.57, 0.91, 5.7], [5.29, 1.12, 0.02], [0.97, 3.12, 2.06], [6.54, 8.91, 2.9], [2.6, 1.94, 7.1], [7.12, 10.9, 1.46], [3.54, 0.81, 5.01], [7.32, 4.77, 2.54], [4.12, 8.68, 2.37], [2.11, 10.23, 6.68], [4.65, 9.22, 4.81], [4.61, 7.64, 10.46], [4.52, 5.99, 5.73], [0.13, 7.04, 10.23], [8.83, 5.59, 0.53], [7.67, 10.65, 7.64], [5.77, 1.37, 8.29], [6.43, 2.48, 1.85], [0.52, 3.27, 6.67], [10.16, 7.48, 5.41], [1.81, 3.5, 9.06], [10.01, 0.38, 8.65], [8.48, 7.17, 2.62], [2.53, 1.24, 9.9], [9.38, 3.5, 10.0], [8.24, 8.94, 4.68], [2.28, 6.12, 10.28], [6.02, 7.96, 6.59], [2.96, 2.15, 2.83], [7.94, 2.34, 3.87], [4.99, 10.21, 7.19], [0.71, 8.14, 7.78], [6.56, 6.74, 0.89], [7.14, 2.73, 10.0], [2.34, 9.57, 9.16], [10.72, 9.57, 3.98], [10.44, 3.08, 4.25], [0.37, 4.87, 0.21], [3.0, 10.36, 0.61]], "Si": [[8.15, 6.15, 8.23], [9.19, 0.19, 7.27], [5.13, 9.52, 3.29], [6.03, 6.54, 5.83], [5.67, 2.09, 9.7], [6.25, 7.7, 10.56], [6.24, 0.31, 7.18], [2.05, 10.7, 10.29], [10.45, 7.74, 8.95], [3.34, 6.91, 0.36], [7.52, 7.92, 3.68], [2.91, 2.8, 10.02], [5.89, 0.98, 1.54], [4.69, 8.84, 6.4], [9.77, 9.01, 5.15], [2.19, 8.97, 7.68], [3.03, 6.15, 6.5], [9.79, 4.29, 0.41], [10.53, 2.58, 2.72], [2.3, 0.77, 6.03], [1.97, 3.42, 7.44], [7.66, 2.14, 5.48], [10.31, 0.26, 0.94], [10.7, 2.25, 5.63], [7.72, 3.2, 2.52], [3.41, 0.71, 3.4], [7.78, 6.05, 1.66], [0.64, 10.9, 3.7], [2.76, 9.31, 1.81], [0.1, 6.82, 6.59]]}}, "density": {"method": "The volume that VASP's r²SCAN+rVV10 gave after the learned potential's quench.", "known_error": "It was 4% from the measured density (root mean square) in 45 oxide glasses and dense films.", "g_per_cm3": 2.41}, "thermal_conductivity": {"method": "Calculated by the harmonic theory of Allen and Feldman, in r²SCAN+rVV10 without spin, by our plane-wave PAW DFT code. That relaxed the cell's atoms again at its volume, to 0.003 eV/Å, and found its force constants by perturbation theory, at 500 eV and Γ. They were interpolated to 4×4×4 wavevectors, with the long-ranged forces of the Born charges. A mode's diffusivity sums its couplings to the others by the heat flux, and we gave that sum's delta function a Gaussian's standard deviation of 1.7 meV, which is four spacings of the lower half of the modes. The modes have Bose–Einstein statistics, and the structure is frozen at every temperature. Anharmonicity, the long free paths of sound waves, any electrons' heat and a film's interfaces are left out.", "known_error": "It usually reads low, and it failed its check on films. For about 55 bulk oxide glasses at room temperature, it gave a median 0.8 of the measured value, and 0.65 to 1.1 for eight in ten. About a quarter of those were measured as diffusivities, which we multiplied by our own heat capacities. For 19 oxide and nitride films the median was 0.8 too, but that range was 0.5 to 1.6, and it predicted the changes between one laboratory's films no better than assuming none. In–Zn and In–Ga–Zn oxides read 0.45 to 0.75, and no oxide of Hf or Zr could be checked. Other temperatures are nearly unchecked, and the cold values can be much lower still, as Si₃N₄'s was at 100 K.", "at_300_k_w_per_m_k": 0.99, "along_x_y_and_z_at_300_k_w_per_m_k": [1.03, 0.908, 1.03], "by_temperature_w_per_m_k": {"100 K": 0.446, "150 K": 0.65, "200 K": 0.798, "250 K": 0.907, "300 K": 0.99, "400 K": 1.1, "500 K": 1.18, "600 K": 1.22}}, "dielectric_response": {"method": "Perturbation theory in r²SCAN+rVV10 by our DFT code, on a shifted 2×2×2 mesh, with the ions' part from the harmonic modes at Γ. One soft mode can dominate that part in a cell.", "known_error": "These weren't themselves checked against measurements. In 356 oxide cells both constants were a median 2% above those of a method in VASP, whose static constant erred by about 25% against measured oxides. That one was 1.6 to 1.8 times too high for five of nine films with much La or Zr, and only 0.4 to 0.6 of the four highest measured constants, those of Nb₂O₅, SrTa₂O₆, LaLuO₃ and a bismuth borate.", "electronic_dielectric_constant": 2.64, "static_dielectric_constant": 4.87, "mean_born_charges_e": {"B": 2.03, "N": -1.97, "O": -1.73, "Si": 3.24}}, "notes_on_the_results": {"caution": ["In this cell, as last relaxed in r²SCAN+rVV10 by our DFT code, boron has only two neighbours within 2 Å at 1 of 8 sites. The learned potential's fast quench often leaves such atoms, which a real glass needn't have. In r²SCAN+rVV10, cells with them typically have a harmonic mode at 1,800 to 2,100 cm⁻¹, which cells without them lack."]}, "run_times": ["r²SCAN+rVV10 relaxation, perturbation theory with a field and Allen–Feldman sums in our DFT code (101 atoms): 441 s on 16 vCPUs (AMD EPYC)."]}